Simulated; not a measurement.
{"step": "Pt(CH3)2(CO)2* → Pt(CH2)(CH3)(CO)2* + H*", "covered_by": "H*, 4 in the cell, or 2.5 a nm²", "face": "PtSi(011)", "about": "Part of a network of reactions for the thermal atomic layer deposition of PtSi on itself. The slab was cut from the crystal at rev-vdW-DF2's lattice (a = 5.657, b = 3.626, c = 5.967 Å), and is 8.2 Å thick, with its lowest 50% of atoms held and Si outermost. In rev-vdW-DF2 it had the lowest surface energy of 37 endings of 9 low-index faces that aren't polar, each in its smallest cell, at chemical potentials midway between those of the film's equilibria with its two neighbouring solids. In rev-vdW-DF2's tests of this slab with Cl, CO and an adatom, a finer k-mesh than the energies' moved an energy of adsorption by up to 0.02 eV (1.4%), and more held layers by 0.11 eV (9.7%), where the percentages are of those energies' mean size.", "method": "Plane-wave PAW DFT in our DFT code. rev-vdW-DF2 made the structures and vibrations, from starts that learned potentials proposed, and r²SCAN+rVV10, optB88-vdW and RPBE are single points on those structures. optB88-vdW is close kin to rev-vdW-DF2, so their agreement shows little. RPBE has no dispersion, so it binds large fragments too weakly, to the slab and to each other. A star marks what is adsorbed. Energies are electronic, with no zero-point energy unless they say so. PET-MAD ran with D3 dispersion. The slab is Pt48Si48, with its lowest 48 atoms held, in a cell of 1.58 nm² by 25 Å, with a dipole correction. Its k-mesh is 2×2 shifted for structures and 2×2 shifted for energies, which are extrapolated from a Gaussian smearing of 0.2 eV. Each energy had a search for lower electronic states. rev-vdW-DF2's also tested for a magnet, and the other methods have spin only where it found one. In a bond or a structure the slab's atoms are marked (s) and the layer's (l), and z is from the slab's highest atom under the layer alone. Atoms count as bonded within 1.22 times the sum of their covalent radii plus 0.1 Å, and hollows of different stacking aren't told apart. Wavenumbers are with the slab held still, so by the reduced mass the stretch of a bond to one of its atoms is too low, by up to about half where that atom is much the lighter. The layer is held still too, so the stretch of a heavy atom's bond to one of its light atoms can be several times too low. The layer's copies are spectators, and whatever the equation names is added to them. Every structure has that same count, which stay whole on the slab but are arranged anew, and its energy is taken against the layer alone, as its own search arranged it, which needn't be the lowest way. What is added can squeeze the spectators into the rest of a small cell, which can cost more than on a wide face at this coverage. Only a metal atom that is added, bare or in a complex, may bond to spectators, and not if one of its ligands is their like. Any other bond to one counts as another species, and so as another step. Whether such a layer would form, or last at a process's temperature, isn't tested here. Each reactant and product is at its lowest found, in a cell of its own with the whole layer. But Pt(CH3)2(CO)2* was sought by landing the free molecule, so a lower form may lie behind a barrier. A path may pass through such a form, and the values still count from the given one.", "the_layer_alone_in_rev-vdW-DF2": {"copies_by_their_bonds": {"H to 1 Si": 4}}, "search": "The learned potential PET-MAD began 18 scans and 40 guesses with the bonds half made, tried tops in 96 further arrangements of the spectators, and refined the lowest. DFT tried 2 of its lowest paths, and a lower one may exist. Moves between sites, of the spectators too, are taken to be faster than the step.", "known_errors": ["Against 15 barriers of small molecules on Ru, Rh, Ir and NiAl, derived from measurements (three are those of functionals that match molecular beams, one of them RPBE), the mean absolute error was 0.41 eV (46% of the mean size) in rev-vdW-DF2, 0.50 (55%) in r²SCAN+rVV10, 0.35 (39%) in optB88-vdW and 0.16 (18%) in RPBE. On average rev-vdW-DF2 put the 7 from the gas 0.56 eV (77%) too low, the 5 splittings on the surface 0.29 eV (31%) too low and the 3 recombinations 0.28 eV (22%) too high. In rev-vdW-DF2, 29 differences between them of over 0.2 eV (0.87 on average) were 58% off, and 86% had the right sign. So rev-vdW-DF2 missed our pass mark (0.2 eV and 25%, with differences under 50% off and 85% right in sign). RPBE met it. Trends between faces are barely tested. No measured case had a halogen, a precursor or a large ligand, or was on Mo or a silicide.", "In all 26 whole reactions that were checked against tabulated enthalpies (of metal halides, carbonyls and RuO₄), all four methods put the way from the gaseous precursor to the film too far uphill, by a mean 1.6 to 1.9 eV a molecule (47% to 57% of the mean size). Their spread doesn't show this error, and how it's shared among the steps is unknown.", "That check is of clean faces. Among spectators only two values were checked, water's binding among O on Ru and CO's barrier to burning among O on Rh (with 0.44 of a layer, against the measured 0.5), and the mean absolute error was 0.18 eV (20% of the mean size) in rev-vdW-DF2, 0.33 (37%) in r²SCAN+rVV10, 0.18 (21%) in optB88-vdW and 0.27 (30%) in RPBE. These are too few for a pass.", "A lower arrangement may exist. A fragment that is no step's reactant has seldom had such a start.", "Of 161 random states and tops on covered faces, a search twice as long from another seed found one lower by over 0.1 eV for 29 (18%), by 1.12 eV at most, and only a higher one for 25. It found one for 1 of the 2 that had none.", "In 14 random cases with no spin in the narrower cells, VASP's r²SCAN+rVV10 gave the saddles' heights over their two ends within 0.008 eV of this program's on average (1.0% of their mean size), and 0.04 eV at worst."], "outcome": "The top is a saddle that was converged on DFT's forces, with a negative curvature along its mode. DFT relaxations from its two sides gave the structures before and after it. Those could stop at 0.05 eV/Å, so either may be a shelf and no true minimum.", "top_above_the_reactants_eV": {"covered": {"rev-vdW-DF2": 1.34, "r²SCAN+rVV10": 1.32, "optB88-vdW": 1.46, "RPBE": 1.51, "range": "0.19 eV, 13% of their mean size (0.14 eV without RPBE)"}, "clean": {"rev-vdW-DF2": 0.66, "r²SCAN+rVV10": 0.6, "optB88-vdW": 0.75, "RPBE": 0.82}}, "top_above_the_free_molecule_eV": {"covered": {"rev-vdW-DF2": 0.01, "r²SCAN+rVV10": -0.28, "optB88-vdW": 0.04, "RPBE": 1.31, "range": "1.59 eV, 388% of their mean size (0.32 eV without RPBE)", "signs": "differ"}, "clean": {"rev-vdW-DF2": -0.69, "r²SCAN+rVV10": -1.03, "optB88-vdW": -0.68, "RPBE": 0.62}}, "rise_of_the_top_from_the_clean_face_eV": {"rev-vdW-DF2": 0.7, "r²SCAN+rVV10": 0.76, "optB88-vdW": 0.72, "RPBE": 0.69, "range": "0.07 eV, 10% of their mean size (0.06 eV without RPBE)", "signs": "agree"}, "entrance": "PET-MAD pressed the molecule through the layer onto the slab and lifted it off in several ways, and DFT relaxed only the highest point of the lowest one or two, with the height of its centre held and springs that keep its bonds from stretching far, which can raise it. A point whose layer then moved by over 0.8 Å is passed over, so the easiest way in may be lower. It lay 3.2 Å from the slab, and at -0.68 eV against the free molecule in rev-vdW-DF2. So no clear barrier over the gas was seen, but the potential may hide one further in. In rev-vdW-DF2 it takes 0.6 eV/Å to hold it there, so it's on a steep slope, and the top lies elsewhere.", "rates": {"about": "By transition-state theory, at kT/h over the highest in free energy of the top and the two sides, with no tunnelling, diffusion or count of equivalent paths. Where two fragments meet, a constant is per site, and is to be multiplied by both coverages. The adsorbate's atoms vibrate harmonically on a rigid slab, with imaginary modes and those under 50 cm⁻¹ raised to that, which understates the entropy of what is loosely bound. They leave out the layer's own vibrations and the entropy of its arrangements. The products apart have no energy here, so no rise to them is counted.", "°C": [200, 300, 400], "forward": {"rev-vdW-DF2_zero_point_change_to_the_top_eV": -0.16, "rev-vdW-DF2_prefactor_over_the_top_at_300_°C_per_s": "2.5e+12", "log10_rate_constant_per_s": {"rev-vdW-DF2": [-0.1, 2.1, 3.6], "r²SCAN+rVV10": [0.0, 2.2, 3.8], "optB88-vdW": [-1.5, 1.0, 2.7], "RPBE": [-1.9, 0.6, 2.4], "range": [1.9, 1.6, 1.4], "range_without_RPBE": [1.5, 1.2, 1.1]}}, "from_the_gas": {"about": "Of an ideal gas that is trapped at every collision, and then either leaves or takes this step, on 15 sites a nm². It assumes a free way to where the path begins, which may be a ready hole in the layer, so the real chance may be orders of magnitude lower.", "collisions_per_site_and_s_at_10_Pa": [4800.0, 4400.0, 4000.0], "log10_chance_per_collision_if_the_way_in_is_free": {"rev-vdW-DF2": [-4.4, -4.5, -4.5], "r²SCAN+rVV10": [-1.4, -2.0, -2.4], "optB88-vdW": [-4.7, -4.7, -4.7], "RPBE": [-18.2, -15.9, -14.2], "range": [16.8, 13.9, 11.8], "range_without_RPBE": [3.3, 2.7, 2.3]}}}, "in_rev-vdW-DF2": {"apart": {"Pt(CH3)2(CO)2*": "Pt to 1 Si; C to 1 Si", "H*": "H to 1 Si"}, "along_the_path": {"before": {"eV_against_the_top_on_the_structures_mesh": -1.35, "parting_C2–H5_Å": 1.1, "bonded": "Pt to 1 Si; C to 1 Si"}, "top": {"eV_against_the_top_on_the_structures_mesh": 0.0, "parting_C2–H5_Å": 1.57, "bonded": "Pt to 1 Pt and 1 Si; C to 1 Si (×2); H to 1 Pt and 1 Si"}, "after": {"eV_against_the_top_on_the_structures_mesh": -1.28, "parting_C2–H5_Å": 3.33, "bonded": "Pt to 1 Pt; C to 1 Si (×2); H to 1 Pt"}}, "at_the_top": {"bonds_to_the_slab_Å": {"Pt1–Si(s)": [2.83], "Pt1–Pt(s)": [3.08], "C2–Si(s)": [1.93], "H5–Si(s)": [1.76], "H5–Pt(s)": [1.95], "C10–Si(s)": [1.98]}, "own_bonds_Å": {"Pt1–C2": 2.15, "Pt1–C6": 2.13, "Pt1–C10": 2.16, "C10–O11": 1.19, "Pt1–C12": 1.88, "C12–O13": 1.15}, "bader_charge_e": -1.21, "bader_charges_e": {"Pt1": 0.37, "C2": -0.85, "C6": -0.16, "C10": 0.41, "O11": -1.05, "C12": 1.02, "O13": -1.1}, "work_function_eV": {"the_layer_alone": 4.96, "with_it": 4.99}, "wavenumbers_cm-1": "1248i 36 39 47 61 66 78 91 122 138 208 258 304 382 427 435 440 471 489 500 540 604 713 737 797 870 987 1167 1302 1325 1403 1410 1731 2024 2935 2956 3023 3036 3057", "to_the_nearest_spectators_Å": ["O13–H(l) 2.71", "H5–H(l) 2.80", "H8–H(l) 3.69"], "structure_Å": "Pt1 0.00 0.00 2.10; C2 1.93 0.92 1.87; H3 2.01 1.91 2.33; H4 2.57 0.16 2.36; H5 3.12 0.93 0.85; C6 -0.62 1.93 2.76; H7 -1.71 2.03 2.73; H8 -0.18 2.70 2.11; H9 -0.26 2.08 3.79; C10 0.86 -1.97 1.84; O11 1.44 -2.55 2.70; C12 -1.66 -0.76 2.55; O13 -2.63 -1.22 2.95; Pt(s) -0.37 -0.25 -0.95; Si(s) 1.60 0.95 -0.03; Pt(s) 3.87 1.21 -0.93; Si(s) 0.46 -2.41 -0.05; H(l) -4.14 0.43 1.42; H(l) 4.33 3.38 1.46; H(l) -0.42 6.32 1.43"}}, "doubts": ["Some of these results are doubtful; see the notes after them."], "notes_on_the_results": {"doubts": ["On PET-MAD 6 of 56 starts of Pt(CH3)2(CO)2* broke up, so it may split where it reaches the slab, as most of those starts put it in a ready hole in the layer. Its state is only the lowest that stayed whole.", "On PET-MAD 23 of 112 starts of Pt(CH3)2(CO)2* on the clean face broke up, so it may split as it lands. Its state is only the lowest that stayed whole."]}, "run_times": ["a search for a fragment's layers with the learned potential PET-MAD (133 atoms): 5,691 s on 16 vCPUs (AMD EPYC).", "anneals by molecular dynamics, and relaxations with a learned potential, and not DFT (100 atoms): 104 s on one shared H100.", "relaxations with a learned potential, and not DFT (100 atoms): 1 s on one shared H100.", "rev-vdW-DF2 relaxation of a slab in our DFT code, 4 runs (100 atoms): 81 to 150 s each on 16 vCPUs (AMD EPYC).", "rev-vdW-DF2 single point on a slab in our DFT code, with a search for lower electronic states, 4 runs (100 to 113 atoms): 39 to 384 s each on 16 vCPUs (AMD EPYC).", "a search for a fragment's poses with the learned potential PET-MAD (109 atoms): 2,418 s on 16 vCPUs (Intel Xeon).", "a search for a step's saddles with the learned potential PET-MAD, 2 runs (109 to 113 atoms): 921 to 3,574 s each on 16 vCPUs (AMD EPYC, Intel Xeon).", "a search for a fragment's poses among spectators with the learned potential PET-MAD (113 atoms): 786 s on 16 vCPUs (Intel Xeon).", "rev-vdW-DF2 search for a saddle and its ends in our DFT code, with the learned potential PET-MAD choosing the steps (113 atoms): 3,159 s on 16 vCPUs (Intel Xeon).", "r²SCAN+rVV10 single point on a slab in our DFT code, with a search for lower electronic states, 2 runs (100 to 113 atoms): 139 to 157 s each on 16 vCPUs (AMD EPYC).", "optB88-vdW single point on a slab in our DFT code, with a search for lower electronic states, 2 runs (100 to 113 atoms): 55 to 168 s each on 16 vCPUs (AMD EPYC, Intel Xeon).", "RPBE single point on a slab in our DFT code, with a search for lower electronic states, 2 runs (100 to 113 atoms): 44 to 60 s each on 16 vCPUs (Intel Xeon).", "rev-vdW-DF2 force constants of an adsorbate by finite differences in our DFT code, 3 runs (113 atoms): 861 to 992 s each on 16 vCPUs (Intel Xeon)."]}